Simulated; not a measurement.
{"about": "The threshold displacement energy is the least kinetic energy that one atom of a crystal has to be given for a defect to be left behind. It decides which ions and electrons damage the crystal in plasma etching, ion implantation and electron microscopy, and it depends strongly on the direction of the kick.", "case": "Si, bonded to 4 N, in Si3N4 (β-Si₃N₄ structure), kicked in one direction (about 3° off [1 0 −1 0], 51° from pointing at a bonded neighbour)", "series": ["Displacing Si, bonded to 4 N, in Si3N4 (β-Si₃N₄ structure), as the kick's direction (indexed in hexagonal axes) changes", "Displacing an atom A, bonded to 4 X, in crystals A3X4 of the β-Si₃N₄ structure, with the kick's direction fixed (about 3° off [1 0 −1 0], 51° from pointing at a bonded neighbour), as the crystal changes"], "method": "Born–Oppenheimer molecular dynamics in r²SCAN, in VASP (plane waves to 400 eV, the PAW files Si_GW, N_GW_new, the Γ point alone, no spin, and Gaussian smearing of 0.1 eV), in a cell of 182 atoms at the lattice constants of r²SCAN. One atom of the relaxed crystal is given the kick, and our own velocity Verlet integrator moves the atoms on VASP's forces. Friction on the half of the atoms that lie farthest from the kick stands in for the rest of the crystal. A trajectory ends once every atom is back on a site of its own element, though not necessarily its first one, or once the damage has stopped changing. What is left is then relaxed, and counts as damage if an atom is still out of place and the cell lies over 0.5 eV above the perfect one. The kick is raised in strides of 20%, or more while no atom gets far, and the first stride that leaves damage is halved. Where an atom first went over 1.8 bonds and came back, at under two thirds of the threshold, the kicks 9.5% on either side are tried too.", "limits": "The nuclei are classical and start at rest, with no thermal or zero-point motion, which would blur the threshold. The electrons stay in their lowest state without spin, so excited states and doping play no part. The cell as a whole is neutral, though a vacancy and an interstitial in it can take opposite charges. Damage counts as lasting if it's still there at the end, however small the barrier to its healing, so much of it may not survive at room temperature. A stronger kick doesn't always leave more damage, and a narrow window of damage can be missed between the kicks that were tried, or below them.", "tests_of_the_method": "The cell's size, the friction and the rules for ending a trajectory were tested without DFT, on 180 thresholds in eight classical models of Si, diamond, SiC, GaN, CdTe, quartz and MgO, against longer runs in cells of about 4,000 atoms with no friction, and with the damage relaxed in both. Of the thresholds for any damage, 60% were the same and 86% within 20%, but 8% differed by over a factor of 1.5, and those for a vacancy and an interstitial did about as well. In the same models a search in steps of 9.5% found a lower window of damage in a tenth of the cases, a median 30% lower. The PAW files' errors at short range are from two free atoms' energy in r²SCAN, in VASP at 400 eV, less that with all electrons, in PySCF. Of 24 relaxed vacancy–interstitial pairs that were drawn at random (in Al2O3, AlN, GaAs, Ge, MgO, Si3N4, SiC, SiGe, SiO2), and run for 0.5 ps at about 250 K, 24 lasted. ", "lab_check": "In crystals of this sort these thresholds haven't been checked against measurements. In oxides, the same method's least thresholds for O came out 60% and 72% under two measured ones.", "crystal_in_r²SCAN": {"name": "Si3N4 (β-Si₃N₄ structure)", "axes_in_which_directions_are_indexed_Å": {"a": [7.602, 0.0, 0.0], "b": [-3.801, 6.584, 0.0], "c": [0.0, 0.0, 2.905]}, "volume_per_atom_Å³": 10.39, "masses_Da": {"Si": 28.08, "N": 14.01}, "shortest_distance_between_the_supercell's_images_Å": 13.2, "the_struck_atom's_bonds_Å": {"N": [1.73, 1.73, 1.74, 1.74]}, "the_struck_atom's_Bader_charge": 3.08, "mean_Bader_charges": {"Si": 3.08, "N": -2.31}}, "direction": {"name": "about 3° off [1 0 −1 0], 51° from pointing at a bonded neighbour", "unit_vector": [0.882, 0.469, 0.039], "atoms_near_its_line": [{"element": "N", "ahead_Å": 0.97, "aside_Å": 1.44}, {"element": "N", "ahead_Å": 1.09, "aside_Å": 1.34}, {"element": "Si", "ahead_Å": 2.79, "aside_Å": 1.08}, {"element": "N", "ahead_Å": 3.21, "aside_Å": 1.6}, {"element": "N", "ahead_Å": 3.32, "aside_Å": 1.35}]}, "threshold_displacement_energy_in_r²SCAN": {"for_any_lasting_damage": {"eV": 34.2, "between_eV": [32.6, 35.7]}, "for_a_vacancy_and_an_interstitial": {"eV": 34.2, "between_eV": [32.6, 35.7]}, "about": "Each is the middle of the two kicks that it lies between. The second needs an empty site: one that is left over when as many sites as possible are each given an atom of their own, within 0.8 of their shortest bond, or 0.65 for an atom of another element that has a nearer site. The second is usually sought up to three times the first, or 153 eV. The first also counts switched bonds and swapped atoms, if they cost over 0.5 eV. Either counts damage among any of the crystal's elements, and not only the struck one."}, "kicks_tried_in_r²SCAN": [{"kick_eV": 11.9, "outcome": "no damage: the crystal healed", "farthest_move_of_the_struck_atom_Å": 1.13, "most_kinetic_energy_of_another_atom_eV": 1.1, "fs": 79, "steps": 29, "drift_in_energy_as_percent_of_the_kick": 0.9}, {"kick_eV": 14.3, "outcome": "no damage: the crystal healed", "farthest_move_of_the_struck_atom_Å": 1.38, "most_kinetic_energy_of_another_atom_eV": 1.7, "fs": 104, "steps": 41, "drift_in_energy_as_percent_of_the_kick": 0.6}, {"kick_eV": 17.2, "outcome": "no damage: the crystal healed", "farthest_move_of_the_struck_atom_Å": 1.87, "most_kinetic_energy_of_another_atom_eV": 2.6, "fs": 138, "steps": 55, "drift_in_energy_as_percent_of_the_kick": 1.0}, {"kick_eV": 20.6, "outcome": "no damage: the crystal healed", "farthest_move_of_the_struck_atom_Å": 2.13, "most_kinetic_energy_of_another_atom_eV": 2.5, "fs": 148, "steps": 61, "drift_in_energy_as_percent_of_the_kick": 0.9}, {"kick_eV": 24.8, "outcome": "no damage: the crystal healed", "farthest_move_of_the_struck_atom_Å": 2.36, "most_kinetic_energy_of_another_atom_eV": 3.4, "fs": 147, "steps": 72, "drift_in_energy_as_percent_of_the_kick": 0.9}, {"kick_eV": 29.7, "outcome": "no damage: the crystal healed", "farthest_move_of_the_struck_atom_Å": 2.67, "most_kinetic_energy_of_another_atom_eV": 4.3, "fs": 146, "steps": 76, "drift_in_energy_as_percent_of_the_kick": 0.7}, {"kick_eV": 32.6, "outcome": "no damage: the crystal healed", "farthest_move_of_the_struck_atom_Å": 2.92, "most_kinetic_energy_of_another_atom_eV": 4.8, "fs": 142, "steps": 75, "drift_in_energy_as_percent_of_the_kick": 0.6}, {"kick_eV": 35.7, "outcome": "damage (empty sites: 1 Si; atoms between sites or sharing one: 1 Si)", "farthest_move_of_the_struck_atom_Å": 3.32, "most_kinetic_energy_of_another_atom_eV": 5.4, "fs": 220, "steps": 93, "drift_in_energy_as_percent_of_the_kick": 0.9}], "course_of_the_weakest_damaging_kick_in_r²SCAN": {"kick_eV": 35.7, "columns": ["fs", "the struck atom's distance from its site, Å", "its kinetic energy, eV", "the cell's potential energy, eV"], "rows": [[3.59, 0.55, 30.66, 4.87], [5.06, 0.76, 27.23, 7.75], [7.39, 1.06, 22.83, 10.52], [10.83, 1.47, 17.69, 13.94], [16.9, 2.03, 9.7, 16.91], [24.93, 2.53, 5.14, 19.84], [37.35, 2.97, 1.43, 26.17], [57.41, 3.25, 0.08, 28.17], [83.81, 3.28, 0.13, 23.8], [125.07, 2.96, 0.14, 21.55], [185.96, 2.71, 0.0, 21.86]], "highest_potential_energy": {"eV": 28.17, "as_percent_of_the_kick": 79, "fs": 57.4, "the_struck_atom's_distance_from_its_site_Å": 3.25}, "most_kinetic_energy_of_another_atom": {"element": "Si", "eV": 5.41, "fs": 18.1}, "closest_approaches_Å": {"N–N": 2.18, "N–Si": 1.41, "Si–Si": 1.73}, "error_of_the_PAW_files_for_two_free_atoms_that_close_as_percent_of_the_kick": {"N–Si": 0.1, "Si–Si": 0.0}}, "what_it_leaves_in_r²SCAN": {"kick_eV": 35.7, "the_struck_atom_ends": "between sites, 2.9 Å from its start", "empty_sites": [{"element": "Si", "from_the_struck_atom's_site_Å": 0.0}], "atoms_out_of_place": 1, "those_atoms": [{"atom": "the struck Si (number 0)", "moved_Å": 2.93, "nearest_site": "N", "from_that_site_Å": 1.68, "from_the_nearest_empty_site_or_its_periodic_image_Å": 2.93, "neighbours_Å": [["N", 1.66], ["N", 1.82], ["N", 1.88], ["N", 1.98], ["N", 2.07], ["Si", 2.34], ["Si", 2.39], ["Si", 2.4]]}], "atoms_that_took_a_like_atom's_site": 0, "stored_as_percent_of_the_kick": 39}, "energies_by_method": {"about": "Single points in VASP, without spin, on the r²SCAN structures from the kick of 35.7 eV, each less the perfect cell's energy in the same method. They show how far the methods agree on the energies behind the threshold, and aren't thresholds themselves.", "potential_energy_of_its_highest_frame": {"r²SCAN": {"eV": 28.17}, "PBEsol": {"eV": 26.5, "percent_over_r²SCAN": -5.9}, "RPBE": {"eV": 26.99, "percent_over_r²SCAN": -4.2}, "HSE06": {"eV": 28.18, "percent_over_r²SCAN": 0.0}, "with_other_settings": {"r²SCAN on four k-points": {"eV": 28.18, "percent_over_r²SCAN": 0.0}}, "the_methods_agree_on_its_sign": true}, "spin": "In r²SCAN, a start from parallel moments on the atoms around the damage finds no lower state with spin."}, "projectiles_from_r²SCAN's_threshold_for_any_damage": {"about": "The least energy with which each could hand a free atom of this element 34.2 eV, in one head-on collision. These aren't a real ion's thresholds: it loses energy on its way in and pushes on several atoms at once, but in a compound can hand on more by way of another element's atom.", "ions_eV": {"H": 256.0, "He": 78.3, "B": 42.6, "F": 35.5, "Ar": 35.3, "As": 43.1, "Xe": 58.9}, "electron_keV": 331.0}, "structures": {"about": "Lengths are in Å, positions are Cartesian, and atoms are counted from 0.", "primitive_cell": {"symbols": ["Si", "Si", "Si", "Si", "Si", "Si", "N", "N", "N", "N", "N", "N", "N", "N"], "cell": [[7.6021, 0.0, 0.0], [-3.8011, 6.5836, 0.0], [0.0, 0.0, 2.9051]], "positions": [[-1.592, 5.0628, 2.1788], [5.3931, 1.5208, 0.7263], [3.5885, 3.9102, 0.7263], [0.2125, 2.6735, 2.1788], [1.3795, 5.431, 2.1788], [2.4215, 1.1527, 0.7263], [0.0, 4.3891, 2.1788], [3.8011, 2.1945, 0.7263], [2.3935, 0.2036, 2.1788], [1.4075, 6.38, 0.7263], [-2.428, 4.6126, 0.7263], [6.229, 1.9711, 2.1788], [2.7806, 4.409, 2.1788], [1.0204, 2.1746, 0.7263]]}, "struck_atom_of_the_primitive_cell": 0, "supercell_in_primitive_vectors": [[2, 1, 0], [1, -1, 1], [1, 0, -4]], "struck_atom_of_the_supercell": {"number": 0, "starts_at": [-1.592, 5.063, 2.179]}, "supercell_after_the_kick_of_35.7_eV": {"symbols": ["Si", "Si", "Si", "Si", "Si", "Si", "N", "N", "N", "N", "N", "N", "N", "N", "Si", "Si", "Si", "Si", "Si", "Si", "N", "N", "N", "N", "N", "N", "N", "N", "Si", "Si", "Si", "Si", "Si", "Si", "N", "N", "N", "N", "N", "N", "N", "N", "Si", "Si", "Si", "Si", "Si", "Si", "N", "N", "N", "N", "N", "N", "N", "N", "Si", "Si", "Si", "Si", "Si", "Si", "N", "N", "N", "N", "N", "N", "N", "N", "Si", "Si", "Si", "Si", "Si", "Si", "N", "N", "N", "N", "N", "N", "N", "N", "Si", "Si", "Si", "Si", "Si", "Si", "N", "N", "N", "N", "N", "N", "N", "N", "Si", "Si", "Si", "Si", "Si", "Si", "N", "N", "N", "N", "N", "N", "N", "N", "Si", "Si", "Si", "Si", "Si", "Si", "N", "N", "N", "N", "N", "N", "N", "N", "Si", "Si", "Si", "Si", "Si", "Si", "N", "N", "N", "N", "N", "N", "N", "N", "Si", "Si", "Si", "Si", "Si", "Si", "N", "N", "N", "N", "N", "N", "N", "N", "Si", "Si", "Si", "Si", "Si", "Si", "N", "N", "N", "N", "N", "N", "N", "N", "Si", "Si", "Si", "Si", "Si", "Si", "N", "N", "N", "N", "N", "N", "N", "N"], "cell": [[11.4032, 6.5836, 0.0], [11.4032, -6.5836, 2.9051], [7.6021, 0.0, -11.6204]], "positions": [[0.15, 7.41, 2.13], [5.39, 1.51, 0.7], [3.66, 3.9, 0.72], [0.2, 2.72, 2.18], [1.5, 5.24, 2.19], [2.41, 1.15, 0.73], [0.18, 4.36, 2.17], [3.8, 2.19, 0.71], [2.4, 0.2, 2.18], [1.34, 6.47, 0.85], [-2.52, 4.67, 0.61], [6.21, 1.97, 2.16], [2.99, 4.48, 2.18], [1.01, 2.14, 0.72], [5.94, 5.0, -6.57], [12.99, 1.51, -8.0], [11.26, 3.9, -7.97], [7.8, 2.67, -6.55], [8.92, 5.42, -6.55], [10.0, 1.16, -7.99], [7.58, 4.38, -6.51], [11.4, 2.19, -7.98], [9.98, 0.19, -6.54], [8.95, 6.46, -8.1], [5.11, 4.58, -7.88], [13.81, 1.97, -6.54], [10.39, 4.47, -6.57], [8.61, 2.15, -7.98], [6.0, 5.06, -3.62], [12.97, 1.52, -5.08], [11.18, 3.94, -5.1], [7.81, 2.68, -3.64], [8.97, 5.43, -3.63], [10.01, 1.16, -5.1], [7.6, 4.39, -3.62], [11.38, 2.21, -5.1], [9.98, 0.21, -3.66], [9.0, 6.38, -5.1], [5.16, 4.61, -5.03], [13.8, 1.98, -3.63], [10.38, 4.42, -3.64], [8.62, 2.19, -5.09], [6.04, 5.07, -0.73], [12.98, 1.51, -2.18], [11.19, 3.91, -2.19], [7.81, 2.68, -0.75], [9.0, 5.43, -0.72], [10.01, 1.16, -2.2], [7.62, 4.39, -0.74], [11.39, 2.2, -2.18], [10.0, 0.21, -0.76], [9.02, 6.38, -2.18], [5.17, 4.62, -2.16], [13.83, 1.97, -0.74], [10.39, 4.4, -0.73], [8.62, 2.18, -2.2], [6.02, 5.07, 2.19], [13.0, 1.51, 0.7], [11.2, 3.9, 0.72], [7.77, 2.7, 2.13], [9.01, 5.43, 2.18], [10.02, 1.16, 0.69], [7.62, 4.4, 2.18], [11.42, 2.19, 0.75], [9.97, 0.17, 2.1], [9.04, 6.37, 0.73], [5.24, 4.58, 0.72], [13.92, 1.98, 2.1], [10.39, 4.34, 2.19], [8.62, 2.18, 0.71], [13.63, 5.08, -6.52], [20.8, 1.6, -8.07], [18.8, 3.86, -7.98], [15.36, 2.69, -6.53], [16.6, 5.43, -6.54], [17.27, 0.95, -8.08], [15.22, 4.4, -6.52], [19.09, 2.07, -7.91], [17.57, 0.33, -6.52], [16.65, 6.37, -7.98], [12.84, 4.58, -7.96], [21.5, 2.01, -6.53], [17.97, 4.32, -6.55], [16.13, 2.17, -8.01], [13.6, 5.08, -3.62], [20.78, 1.58, -5.0], [18.79, 3.88, -5.11], [15.37, 2.69, -3.59], [16.59, 5.42, -3.64], [17.39, 1.06, -4.98], [15.19, 4.4, -3.62], [19.05, 2.06, -5.17], [17.58, 0.18, -3.57], [16.65, 6.36, -5.09], [12.77, 4.62, -5.08], [21.5, 1.98, -3.56], [17.98, 4.34, -3.66], [16.15, 2.19, -5.06], [13.61, 5.07, -0.73], [20.61, 1.51, -2.14], [18.8, 3.9, -2.18], [15.42, 2.67, -0.73], [16.59, 5.42, -0.74], [17.63, 1.15, -2.15], [15.2, 4.38, -0.73], [19.02, 2.19, -2.22], [17.61, 0.21, -0.71], [16.63, 6.37, -2.2], [12.77, 4.62, -2.18], [21.45, 1.96, -0.71], [17.98, 4.39, -0.75], [16.22, 2.17, -2.18], [13.61, 5.07, 2.17], [20.61, 1.52, 0.74], [18.79, 3.91, 0.73], [15.51, 2.72, 2.15], [16.6, 5.43, 2.17], [17.65, 1.15, 0.74], [15.2, 4.41, 2.18], [19.02, 2.19, 0.71], [17.6, 0.21, 2.19], [16.62, 6.37, 0.71], [12.78, 4.61, 0.73], [21.44, 1.95, 2.18], [17.91, 4.33, 2.15], [16.25, 2.18, 0.71], [21.22, 5.06, -6.54], [28.2, 1.54, -7.97], [26.44, 3.94, -7.99], [23.12, 2.73, -6.53], [24.23, 5.43, -6.54], [25.25, 1.15, -7.98], [22.82, 4.42, -6.54], [26.61, 2.18, -7.98], [25.17, 0.2, -6.53], [24.24, 6.38, -8.0], [20.38, 4.56, -7.99], [29.06, 1.94, -6.53], [25.55, 4.35, -6.53], [23.83, 2.17, -7.99], [21.21, 5.07, -3.64], [28.2, 1.55, -5.09], [26.44, 3.92, -5.07], [23.1, 2.72, -3.6], [24.19, 5.43, -3.62], [25.24, 1.15, -5.07], [22.79, 4.41, -3.64], [26.6, 2.17, -5.08], [25.19, 0.21, -3.61], [24.22, 6.39, -5.08], [20.38, 4.56, -5.1], [29.04, 1.95, -3.62], [25.51, 4.34, -3.6], [23.83, 2.17, -5.06], [21.21, 5.06, -0.75], [28.21, 1.52, -2.19], [26.39, 3.91, -2.18], [23.03, 2.68, -0.71], [24.18, 5.42, -0.72], [25.24, 1.16, -2.17], [22.8, 4.39, -0.74], [26.62, 2.19, -2.16], [25.2, 0.21, -0.71], [24.21, 6.38, -2.17], [20.37, 4.62, -2.21], [29.04, 1.96, -0.73], [25.58, 4.41, -0.7], [23.85, 2.19, -2.15], [21.15, 4.99, 2.19], [28.2, 1.52, 0.72], [26.39, 3.93, 0.75], [23.02, 2.66, 2.2], [24.12, 5.42, 2.2], [25.23, 1.16, 0.74], [22.79, 4.38, 2.15], [26.61, 2.21, 0.75], [25.21, 0.2, 2.18], [24.2, 6.38, 0.75], [20.37, 4.6, 0.66], [29.04, 1.96, 2.17], [25.59, 4.47, 2.23], [23.83, 2.18, 0.74]]}}, "run_times": ["r²SCAN relaxation of the crystal's own cell in VASP (14 atoms): 129 s on 16 vCPUs (Intel Xeon).", "r²SCAN relaxation in VASP (182 atoms): 429 s on 32 vCPUs (AMD EPYC).", "a leg of a r²SCAN trajectory in VASP, 15 runs (182 atoms): 327 to 3,733 s each on 32 vCPUs (AMD EPYC, Intel Xeon).", "r²SCAN relaxation after a trajectory, in VASP (182 atoms): 735 s on 32 vCPUs (AMD EPYC).", "single points in VASP (r²SCAN, PBEsol, RPBE), 3 runs (182 atoms): 208 to 2,126 s each on 32 vCPUs (AMD EPYC, Intel Xeon).", "single point in VASP (r²SCAN), 4 runs (182 atoms): 268 to 529 s each on 32 vCPUs (AMD EPYC, Intel Xeon).", "single points in VASP (r²SCAN, HSE06), 3 runs (182 atoms): 918 to 1,336 s each on 32 vCPUs (AMD EPYC, Intel Xeon).", "r²SCAN single point in VASP, with Bader's charges by critic2 (182 atoms): 214 s on 32 vCPUs (AMD EPYC)."]}